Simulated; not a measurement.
{"step": "SiHCl2* → SiHCl* + Cl*", "face": "CoSi₂(111)", "about": "Part of a network of reactions for the thermal atomic layer deposition of CoSi2 on itself. The slab was cut from the crystal at rev-vdW-DF2's lattice (a = 5.349 Å), and is 10.7 Å thick, with its lowest 50% of atoms held and Si outermost. In rev-vdW-DF2 it had the lowest surface energy of 18 endings of 9 low-index faces that aren't polar, each in its smallest cell, at chemical potentials midway between those of the film's equilibria with its two neighbouring solids. In rev-vdW-DF2's tests of this slab with Cl, CO and an adatom, a finer k-mesh than the energies' moved an energy of adsorption by up to 0.02 eV (1.6%), a wider cell (where the site was the same) by 0.01 eV (1.2%), and more held layers by 0.09 eV (7.5%), where the percentages are of those energies' mean size.", "method": "Plane-wave PAW DFT in our DFT code. rev-vdW-DF2 made the structures and vibrations, from starts that learned potentials proposed, and r²SCAN+rVV10, optB88-vdW and RPBE are single points on those structures. optB88-vdW is close kin to rev-vdW-DF2, so their agreement shows little, and RPBE has no dispersion, so it binds large fragments too weakly. A star marks what is adsorbed. Each fragment is alone in its cell on a clean face, where a film that grows is crowded and rough. Energies are electronic, with no zero-point energy unless they say so. The slab is Co36Si72, with its lowest 54 atoms held, in a cell of 1.12 nm² by 27.5 Å, with a dipole correction. Its k-mesh is 2×2 shifted for structures and 3×3 shifted for energies, which are extrapolated from a Gaussian smearing of 0.2 eV. Each energy had a search for lower electronic states. rev-vdW-DF2's also tested for a magnet, and the other methods have spin only where it found one. Wavenumbers are with the slab held still, so by the reduced mass the stretch of a bond to one of its atoms is too low, by up to about half where that atom is much the lighter. Reactants and products are each at their lowest found, and apart, from runs that aren't among those timed here. Atoms count as bonded within 1.22 times the sum of their covalent radii plus 0.1 Å, and hollows of different stacking aren't told apart.", "search": "The learned potential PET-MAD began 18 scans and 40 guesses with the bonds half made, and refined the lowest, which it also tried at 24 other places. Another learned potential climbed from 32 copies of the lowest tops. DFT tried 2 of the lowest paths, and a lower one may exist. Moves between sites and conformers are taken to be faster than the step. One calculator jumped between all these structures, which is the likely cause of any warning on its trajectory's energy.", "known_errors": ["Against 15 barriers of small molecules on Ru, Rh, Ir and NiAl, derived from measurements (three are those of functionals that match molecular beams, one of them RPBE), the mean absolute error was 0.41 eV (46% of the mean size) in rev-vdW-DF2, 0.50 (55%) in r²SCAN+rVV10, 0.35 (39%) in optB88-vdW and 0.16 (18%) in RPBE. On average rev-vdW-DF2 put the 7 from the gas 0.56 eV (77%) too low, the 5 splittings on the surface 0.29 eV (31%) too low and the 3 recombinations 0.28 eV (22%) too high. In rev-vdW-DF2, 29 differences between them of over 0.2 eV (0.87 on average) were 58% off, and 86% had the right sign. So rev-vdW-DF2 missed our pass mark (0.2 eV and 25%, with differences under 50% off and 85% right in sign). RPBE met it. Trends between faces are barely tested. No measured case had a halogen, a precursor or a large ligand, or was on Mo or a silicide.", "A random 162 steps were searched again on PET-MAD alone, about three times as hard and from another seed. In rev-vdW-DF2 its top was over 0.1 eV lower (about 14% of a typical barrier) in 24, and that much higher in 11. Only 10 of the lower ones were converged saddles that lead to the products, and those were at most 0.5 eV lower.", "As a test of the program alone, VASP made r²SCAN+rVV10 single points on the same structures for 1099 steps of smaller fragments without spin. Its barriers differed from our DFT code's by a mean 0.004 eV (0.6% of their mean size), and by at most 0.03."], "outcome": "The top is a saddle that was converged on DFT's forces, with a negative curvature along its mode. DFT relaxations from its two sides gave the structures before and after it. Those could stop at 0.05 eV/Å, so either may be a shelf and no true minimum.", "top_above_the_reactants_eV": {"rev-vdW-DF2": 0.22, "r²SCAN+rVV10": 0.17, "optB88-vdW": 0.25, "RPBE": 0.24, "range": "0.08 eV, 36% of their mean size (0.08 eV without RPBE)"}, "reaction_energy_eV": {"rev-vdW-DF2": -0.01, "r²SCAN+rVV10": -0.2, "optB88-vdW": 0.07, "RPBE": 0.02, "range": "0.27 eV, of values near zero (0.27 eV without RPBE)", "signs": "differ"}, "rates": {"about": "By transition-state theory, at kT/h over the highest in free energy of the top and the two sides, with no tunnelling, diffusion or count of equivalent paths. Where two fragments meet, a constant is per site, and is to be multiplied by both coverages. The adsorbate's atoms vibrate harmonically on a rigid slab, with imaginary modes and those under 50 cm⁻¹ raised to that, which understates the entropy of what is loosely bound.", "°C": [200, 300, 400], "forward": {"rev-vdW-DF2_zero_point_change_to_the_top_eV": -0.02, "rev-vdW-DF2_prefactor_over_the_top_at_300_°C_per_s": "3.3e+12", "log10_rate_constant_per_s": {"rev-vdW-DF2": [10.3, 10.7, 11.0], "r²SCAN+rVV10": [10.8, 11.2, 11.4], "optB88-vdW": [10.0, 10.5, 10.8], "RPBE": [10.1, 10.6, 10.9], "range": [0.8, 0.7, 0.6], "range_without_RPBE": [0.8, 0.7, 0.6]}}, "backward": {"rev-vdW-DF2_zero_point_change_to_the_top_eV": 0.0, "rev-vdW-DF2_prefactor_over_the_top_at_300_°C_per_s": "3.4e+12", "log10_rate_constant_per_s": {"rev-vdW-DF2": [10.1, 10.5, 10.8], "r²SCAN+rVV10": [8.5, 9.2, 9.7], "optB88-vdW": [10.6, 10.9, 11.2], "RPBE": [10.1, 10.6, 10.9], "range": [2.1, 1.7, 1.5], "range_without_RPBE": [2.1, 1.7, 1.5]}}}, "in_rev-vdW-DF2": {"apart": {"SiHCl2*": "Si to 1 Co and 2 Si", "Cl*": "Cl to 1 Co and 1 Si", "SiHCl*": "Si to 1 Co and 2 Si"}, "along_the_path": {"before": {"eV_against_the_top_on_the_structures_mesh": -0.21, "parting_Cl1–Si2_Å": 2.1, "bonded": "Si to 1 Co and 2 Si"}, "top": {"eV_against_the_top_on_the_structures_mesh": 0.0, "parting_Cl1–Si2_Å": 2.71, "bonded": "Cl to 1 Si; Si to 1 Co and 2 Si"}, "after": {"eV_against_the_top_on_the_structures_mesh": -0.18, "parting_Cl1–Si2_Å": 3.45, "bonded": "Cl to 1 Co and 1 Si; Si to 1 Co and 2 Si"}}, "at_the_top": {"bonds_to_the_slab_Å": {"Cl1–Si(s)": [2.21], "Si2–Co(s)": [2.22], "Si2–Si(s)": [2.49, 2.75]}, "own_bonds_Å": {"Cl1–Si2": 2.71, "Si2–H3": 1.49, "Si2–Cl4": 2.07}, "bader_charge_e": -0.41, "bader_charges_e": {"Cl1": -0.68, "Si2": 1.61, "H3": -0.61, "Cl4": -0.73}, "work_function_eV": {"clean": 5.15, "with_it": 5.26}, "d_band_centre_of_the_bonded_atoms_when_clean_eV": -1.26, "largest_move_of_a_slab_atom_Å": 0.21, "wavenumbers_cm-1": "71i 46 57 77 135 158 256 293 523 647 739 2149", "structure_Å": "Cl1 0.00 0.00 2.26; Si2 1.53 2.16 1.65; H3 0.37 2.82 2.29; Cl4 2.95 1.91 3.14; Si(s) -0.02 0.50 0.10; Co(s) 1.89 1.67 -0.49; Si(s) 1.98 3.99 0.01"}}, "run_times": ["a search for a fragment's poses with the learned potential PET-MAD (112 atoms): 625 s on 16 vCPUs (AMD EPYC).", "a search for a step's saddles with the learned potential PET-MAD (112 atoms): 1,990 s on 16 vCPUs (AMD EPYC).", "rev-vdW-DF2 search for a saddle and its ends in our DFT code, with the learned potential PET-MAD choosing the steps (112 atoms): 840 s on 16 vCPUs (AMD EPYC).", "rev-vdW-DF2 relaxation of a slab in our DFT code (108 atoms): 32 s on 16 vCPUs (AMD EPYC).", "rev-vdW-DF2 single point on a slab in our DFT code, with a search for lower electronic states, 3 runs (108 to 112 atoms): 19 to 376 s each on 16 vCPUs (AMD EPYC).", "r²SCAN+rVV10 single point on a slab in our DFT code, with a search for lower electronic states, 2 runs (108 to 112 atoms): 115 to 215 s each on 16 vCPUs (AMD EPYC).", "optB88-vdW single point on a slab in our DFT code, with a search for lower electronic states, 2 runs (108 to 112 atoms): 45 to 75 s each on 16 vCPUs (AMD EPYC).", "RPBE single point on a slab in our DFT code, with a search for lower electronic states, 2 runs (108 to 112 atoms): 34 to 65 s each on 16 vCPUs (AMD EPYC).", "searches for saddles and their ends with a learned potential, and not DFT (112 atoms): 23 s on one shared H100.", "rev-vdW-DF2 force constants of an adsorbate by finite differences in our DFT code (112 atoms): 482 s on 16 vCPUs (AMD EPYC)."]}